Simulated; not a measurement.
{"formula": "Ag3Br2Cl4", "space_group": "C2/m", "property": "magnetic ground state among collinear orders", "method": {"name": "r²SCAN+rVV10", "program": "dft", "known_error": "On insulators without a U in our tests, it told rightly whether a magnet has a net moment or is an antiferromagnet in 124 of 135, missed measured ordered moments by 0.4 μB on average, and gave an order to 9 of 22 that really have none. Its competing phases and elements may have used any of our builds. Put on one zero, their energies agreed within 0.13 meV per atom in nine of ten, but about one magnetic run in fifty ended in another state."}, "notes": ["The moments are spins alone, and a site's is that within a sphere whose radius is about 0.4 of its atom's shortest bond.", "A label such as Ag1 counts that element's sites, in the structure's order.", "Without a U, the gap in r²SCAN+rVV10 of a compound with moments on an open d shell can be several times too narrow."], "caution": "Some of these results are doubtful; see the notes after them.", "values": {"magnetic_order": "antiferromagnetic", "kind_of_order_is_decided_in_this_method": true, "net_moment_μB_per_formula_unit": 0.0, "site_moments_μB": {"Ag1": [0.31, -0.31], "Cl": [0.1, -0.1]}, "list_of_orders": [{"order": "the ground state's order (spins opposed in all of the Ag1–Ag1 pairs at 5.82 Å and none at 6.83 Å)", "energy_meV_per_magnetic_atom": -39}, {"order": "spins opposed in none of the Ag1–Ag1 pairs at 5.82 Å and all at 6.83 Å", "energy_meV_per_magnetic_atom": -37}, {"order": "spins opposed in none of the Ag1–Ag1 pairs at 5.82 Å and half at 6.83 Å", "energy_meV_per_magnetic_atom": -13.9}, {"order": "parallel spins", "energy_meV_per_magnetic_atom": 0}]}, "structure": {"cell": {"a": 7.054, "b": 11.698, "c": 5.816, "beta": 108.95}, "sites": [["Ag", "2a", 0, 0, 0], ["Ag", "4e", 0.25, 0.25, 0], ["Br", "4i", 0.3933, 0, 0.7977], ["Cl", "8j", 0.1474, 0.1486, 0.3052]], "relaxed_in": "r²SCAN+rVV10", "starting_structure": "a calculated one from the Alexandria database"}, "ground_state": {"method": "r²SCAN+rVV10", "program": "dft", "energy_above_hull_meV_per_atom": 95}, "notes_on_the_results": {"notes": ["By their coarse meshes of k-points, the list's energies can be several meV off.", "Spins are opposed in all of the Ag1–Ag1 pairs at 5.82 Å and in none at 6.83 Å. The spins form alternating (001) layers, 5.5 Å apart.", "This is the lowest state found from 14 collinear starts. The list's distances and energies, per magnetic atom, are from rougher runs with fewer k-points, on the structure relaxed from parallel spins. With the two compared states relaxed and with the full k-points, this state lies 38 meV per magnetic atom below parallel spins. The list leaves out further states, from +2.9 up. The atoms that count as magnetic here are 1/3 of the Ag."]}}